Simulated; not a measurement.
{"material": "MgIn on GaN(10-10)", "family": "contacts to nitride semiconductors", "design": {"semiconductor": "GaN", "face": "(10-10)", "contact": "MgIn"}, "name": "MgIn on GaN(10-10)", "semiconductor": "GaN", "semiconductor_face": "(10-10)", "contact": "MgIn", "contact_structure": "relaxed from COD 1538230", "contact_space_group": "P4/mmm", "spin": "none, so any magnetic order is left out", "terminating_element": null, "segregated_element": null, "method": "Periodic cells of alternating semiconductor and contact, each with two interfaces and its own orientation of the contact, which takes the strain. The learned potential PET-MAD chose each cell's endings and arrangement. Our DFT code then relaxed all but the semiconductor's middle in r²SCAN (PAW, 480 eV). A barrier joins r²SCAN's Fermi level to the bulk's HSE06 band edges through the electrostatic potential in that middle, with spin–orbit coupling in the valence edge. It and the interface energy are means of the cell's two interfaces. The interface energy is against the bulk semiconductor and the strained contact, whose strain energy is the learned potential's, at the chemical potentials given, which are in the middle of any range that is left free, and against the pure element for any added atoms. That with no reservoir has each cell at the potentials that favour it least, of those that the two crystals allow. A relaxation has settled once its forces are under 0.12 eV/Å and the next step promises under 0.03 eV, or once they are under 0.35 eV/Å and two steps have gained under 0.03 eV.", "check_against_measurements": {"summary": "This method failed its comparison with measurements on such contacts. Against published electron barriers of 13 contacts on GaN and AlN, it was 1.16 eV off (root mean square), though studies of n-type and p-type layers differ by more than that among themselves. Within one study, the difference between two contacts was 1.00 eV off, which is worse than the 0.42 eV of predicting none. AlGaN₂, BN, most compounds and interface energies are unchecked. That comparison came before the search was made to favour stoichiometric faces, and a rerun of most of its cases was still worse than predicting none. The calculated gaps of GaN and AlN are 3.15 and 5.61 eV, against a measured 3.43 (Liu et al., MRS Proceedings) and 6.02 (Physical Review B 82, 075208, 2010). So these values are this method's, and aren't known to be a real contact's.", "properties": {}}, "notes": ["every interface is clean and at 0 K; the search lets the outer 3 to 4 Å of each crystal mix, which for a reactive metal can take up most or all of the contact, as that may be only 11 Å thick", "the search is short and can miss the lowest arrangement, and the barriers have no image lowering or band bending", "the k-mesh is shifted to leave out the zone's centre, so states at a band's very edge aren't sampled; a negative barrier means that the Fermi level lies in the band, and its size is rough", "VASP supplied the band edges' small steps from the k-mesh to the true extrema, and the spin–orbit shift", "in choosing the cells, any more or less N than a stoichiometric face has was priced at whichever end of the semiconductor's range of chemical potentials favours it least"], "electron_barrier_eV": 0.93, "hole_barrier_eV": 2.22, "hse06_band_gap_eV": 3.15, "interface_energy_J_per_m2": 0.67, "interface_energy_with_no_reservoir_J_per_m2": 0.77, "values_are": "means over the cells", "cells_without_a_result": 0, "barrier_standard_error_eV": 0.19, "barrier_standard_error_is": "from the 0.27 eV by which such a contact's cells usually scatter", "chemical_potentials_against_the_elements_eV": {"Ga": -0.65, "N": -0.65, "Mg": -0.14, "In": -0.14}, "cells": [{"contact_face": "(101)", "contact_strains_percent": [-0.8, -4.5], "area_angstrom2": 33.1, "formula": "Ga32In12Mg12N32", "electron_barrier_eV": 0.91, "hole_barrier_eV": 2.24, "interface_energy_J_per_m2": 0.78, "k_mesh": [6, 6, 1], "largest_force_eV_per_angstrom": 0.086, "relaxation_settled": true, "thickest_mixed_layer_angstrom": 0.0, "contact_atoms": 24, "contact_atoms_over_3.6_angstrom_from_the_semiconductors": 16, "structure_from_the_learned_potential": {"lattice_angstrom": [[3.188, 5.194, 0.0], [-3.188, 5.194, 0.0], [-0.008, 4.226, 38.431]], "species": ["In", "In", "Mg", "Mg", "In", "In", "Mg", "Mg", "N", "N", "Ga", "Ga", "N", "N", "Ga", "Ga", "N", "N", "Ga", "Ga", "N", "N", "Ga", "Ga", "Ga", "N", "Ga", "N", "Ga", "N", "Ga", "N", "Ga", "N", "Ga", "N", "Ga", "N", "Ga", "N", "Ga", "N", "Ga", "N", "Ga", "N", "Ga", "N", "Ga", "N", "Ga", "N", "Ga", "N", "Ga", "N", "Ga", "Ga", "N", "N", "Ga", "Ga", "N", "N", "N", "N", "Ga", "Ga", "Ga", "Ga", "N", "N", "Mg", "Mg", "In", "In", "In", "In", "Mg", "Mg", "In", "In", "Mg", "Mg", "In", "In", "Mg", "Mg"], "cartesian_positions_angstrom": [[-0.13, 7.218, -15.213], [-0.13, 2.024, -15.213], [-1.724, 4.58, -15.236], [1.464, 4.58, -15.236], [-0.108, 0.337, -12.719], [-0.108, 5.531, -12.719], [1.52, 2.892, -12.125], [-1.668, 2.892, -12.125], [1.586, 3.224, -10.101], [-1.602, 3.224, -10.101], [1.603, 5.136, -10.045], [-1.586, 5.136, -10.045], [0.007, 0.639, -9.195], [0.007, 5.833, -9.195], [-0.006, 7.788, -9.211], [-0.006, 2.594, -9.211], [-0.002, 8.419, -7.361], [-0.002, 3.226, -7.361], [0.002, 5.177, -7.323], [0.002, 10.371, -7.323], [-1.593, 5.829, -6.436], [1.595, 5.829, -6.436], [-1.595, 7.786, -6.436], [1.593, 7.786, -6.436], [1.595, 5.191, -4.584], [1.594, 3.237, -4.604], [-1.594, 5.191, -4.584], [-1.595, 3.237, -4.604], [0.0, 2.599, -3.682], [0.0, 0.642, -3.682], [0.0, 7.792, -3.682], [0.0, 5.836, -3.682], [0.0, 0.002, -1.841], [0.0, 8.433, -1.841], [0.0, 5.196, -1.841], [0.0, 3.239, -1.841], [1.594, 2.599, -0.92], [-1.594, 5.836, -0.92], [-1.594, 2.599, -0.92], [1.594, 5.836, -0.92], [-1.594, 5.196, 0.92], [-1.594, 3.239, 0.92], [1.594, 5.196, 0.92], [1.594, 3.239, 0.92], [0.0, 7.792, 1.841], [0.0, 5.836, 1.841], [0.0, 2.599, 1.841], [0.0, 0.642, 1.841], [0.0, 5.196, 3.682], [0.0, 3.239, 3.682], [0.0, 0.002, 3.682], [0.0, 8.433, 3.682], [-1.594, 2.597, 4.585], [1.594, 5.836, 4.603], [1.595, 2.597, 4.585], [-1.595, 5.836, 4.603], [-1.595, 5.196, 6.437], [1.593, 5.196, 6.437], [-1.592, 3.24, 6.436], [1.596, 3.24, 6.436], [0.003, 7.784, 7.324], [0.003, 2.59, 7.324], [-0.002, 0.638, 7.361], [-0.002, 5.832, 7.361], [0.007, 8.445, 9.194], [0.007, 3.251, 9.194], [-0.005, 10.401, 9.213], [-0.005, 5.207, 9.213], [-1.586, 7.751, 10.045], [1.603, 7.751, 10.045], [-1.602, 5.838, 10.101], [1.587, 5.838, 10.101], [-1.657, 5.597, 12.135], [1.532, 5.597, 12.135], [-0.09, 3.071, 12.689], [-0.09, 8.265, 12.689], [-0.12, 1.359, 15.161], [-0.12, 6.553, 15.161], [-1.714, 3.998, 15.239], [1.475, 3.998, 15.239], [-0.125, 9.89, 17.915], [-0.125, 4.696, 17.915], [-1.72, 7.285, 17.831], [1.469, 7.285, 17.831], [-0.131, 8.102, 20.498], [-0.131, 2.908, 20.498], [-1.726, 5.513, 20.575], [1.462, 5.513, 20.575]]}, "structure_relaxed_in_r2scan": {"lattice_angstrom": [[3.188, 5.194, 0.0], [-3.188, 5.194, 0.0], [0.049, 4.029, 38.474]], "species": ["In", "In", "Mg", "Mg", "In", "In", "Mg", "Mg", "N", "N", "Ga", "Ga", "N", "N", "Ga", "Ga", "N", "N", "Ga", "Ga", "N", "N", "Ga", "Ga", "Ga", "N", "Ga", "N", "Ga", "N", "Ga", "N", "Ga", "N", "Ga", "N", "Ga", "N", "Ga", "N", "Ga", "N", "Ga", "N", "Ga", "N", "Ga", "N", "Ga", "N", "Ga", "N", "Ga", "N", "Ga", "N", "Ga", "Ga", "N", "N", "Ga", "Ga", "N", "N", "N", "N", "Ga", "Ga", "Ga", "Ga", "N", "N", "Mg", "Mg", "In", "In", "In", "In", "Mg", "Mg", "In", "In", "Mg", "Mg", "In", "In", "Mg", "Mg"], "cartesian_positions_angstrom": [[-0.186, 7.288, -15.14], [-0.186, 2.094, -15.14], [-1.776, 4.637, -15.29], [1.412, 4.637, -15.29], [-0.136, 0.285, -12.704], [-0.136, 5.479, -12.704], [1.513, 2.893, -12.124], [-1.676, 2.893, -12.124], [1.591, 3.224, -10.1], [-1.597, 3.224, -10.1], [1.621, 5.142, -10.068], [-1.567, 5.142, -10.068], [0.024, 0.64, -9.193], [0.024, 5.834, -9.193], [-0.0, 7.792, -9.21], [-0.0, 2.598, -9.21], [0.002, 8.422, -7.352], [0.002, 3.228, -7.352], [0.01, 5.179, -7.336], [0.01, 10.372, -7.336], [-1.585, 5.83, -6.438], [1.603, 5.83, -6.438], [-1.592, 7.788, -6.438], [1.597, 7.788, -6.438], [1.595, 5.191, -4.592], [1.594, 3.236, -4.599], [-1.593, 5.191, -4.592], [-1.594, 3.236, -4.599], [0.0, 2.599, -3.682], [0.0, 0.642, -3.682], [0.0, 7.792, -3.682], [0.0, 5.836, -3.682], [0.0, 0.002, -1.841], [0.0, 8.433, -1.841], [0.0, 5.196, -1.841], [0.0, 3.239, -1.841], [1.594, 2.599, -0.92], [-1.594, 5.836, -0.92], [-1.594, 2.599, -0.92], [1.594, 5.836, -0.92], [-1.594, 5.196, 0.92], [-1.594, 3.239, 0.92], [1.594, 5.196, 0.92], [1.594, 3.239, 0.92], [0.0, 7.792, 1.841], [0.0, 5.836, 1.841], [0.0, 2.599, 1.841], [0.0, 0.642, 1.841], [0.0, 5.196, 3.682], [0.0, 3.239, 3.682], [0.0, 0.002, 3.682], [0.0, 8.433, 3.682], [-1.593, 2.598, 4.593], [1.594, 5.837, 4.598], [1.595, 2.598, 4.593], [-1.594, 5.837, 4.598], [-1.592, 5.202, 6.439], [1.596, 5.202, 6.439], [-1.588, 3.245, 6.435], [1.601, 3.245, 6.435], [0.007, 7.791, 7.335], [0.007, 2.597, 7.335], [0.001, 0.647, 7.353], [0.001, 5.841, 7.353], [0.018, 8.458, 9.187], [0.018, 3.264, 9.187], [-0.001, 10.415, 9.214], [-0.001, 5.221, 9.214], [-1.574, 7.769, 10.061], [1.614, 7.769, 10.061], [-1.597, 5.852, 10.1], [1.591, 5.852, 10.1], [-1.668, 5.632, 12.137], [1.521, 5.632, 12.137], [-0.112, 3.131, 12.666], [-0.112, 8.325, 12.666], [-0.155, 1.346, 15.097], [-0.155, 6.539, 15.097], [-1.746, 3.996, 15.255], [1.443, 3.996, 15.255], [-0.147, 9.844, 17.944], [-0.147, 4.65, 17.944], [-1.745, 7.226, 17.787], [1.443, 7.226, 17.787], [-0.145, 8.083, 20.489], [-0.145, 2.889, 20.489], [-1.742, 5.506, 20.645], [1.446, 5.506, 20.645]]}}, {"contact_face": "(101)", "contact_strains_percent": [1.1, -6.3], "area_angstrom2": 33.1, "formula": "Ga31In12Mg13N32", "electron_barrier_eV": 0.95, "hole_barrier_eV": 2.2, "interface_energy_J_per_m2": 0.57, "k_mesh": [6, 6, 1], "largest_force_eV_per_angstrom": 0.103, "relaxation_settled": true, "thickest_mixed_layer_angstrom": 0.2, "contact_atoms": 25, "contact_atoms_over_3.6_angstrom_from_the_semiconductors": 17, "structure_from_the_learned_potential": {"lattice_angstrom": [[3.188, 5.194, 0.0], [-3.188, 5.194, 0.0], [1.613, -0.661, 38.609]], "species": ["In", "Mg", "In", "Mg", "In", "In", "Mg", "Mg", "N", "N", "Ga", "Ga", "N", "N", "Ga", "Ga", "N", "N", "Ga", "Ga", "N", "N", "Ga", "Ga", "Ga", "N", "Ga", "N", "Ga", "N", "Ga", "N", "Ga", "N", "Ga", "N", "Ga", "N", "Ga", "N", "Ga", "N", "Ga", "N", "Ga", "N", "Ga", "N", "Ga", "N", "Ga", "N", "Ga", "N", "Ga", "N", "Ga", "Ga", "N", "N", "N", "Ga", "N", "Ga", "Ga", "Ga", "N", "N", "Ga", "Mg", "N", "N", "Mg", "Mg", "In", "In", "In", "Mg", "Mg", "In", "In", "In", "Mg", "Mg", "In", "In", "Mg", "Mg"], "cartesian_positions_angstrom": [[-1.677, 4.725, -15.275], [1.501, 4.778, -15.268], [-0.132, 7.386, -15.096], [-0.06, 2.191, -15.12], [-0.036, 0.406, -12.72], [0.011, 5.556, -12.674], [1.575, 2.933, -12.132], [-1.614, 2.956, -12.128], [1.593, 3.228, -10.102], [-1.595, 3.231, -10.099], [1.598, 5.14, -10.042], [-1.596, 5.143, -10.044], [-0.0, 5.838, -9.196], [0.0, 0.646, -9.194], [-0.001, 7.792, -9.212], [-0.001, 2.6, -9.212], [-0.001, 8.421, -7.364], [-0.001, 3.227, -7.363], [-0.0, 5.178, -7.324], [0.0, 10.372, -7.323], [1.594, 5.831, -6.439], [-1.594, 5.831, -6.439], [1.594, 7.789, -6.437], [-1.594, 7.789, -6.437], [1.594, 5.192, -4.586], [1.594, 3.237, -4.604], [-1.594, 5.192, -4.586], [-1.595, 3.237, -4.604], [0.0, 2.599, -3.682], [0.0, 0.642, -3.682], [0.0, 7.792, -3.682], [0.0, 5.836, -3.682], [0.0, 0.002, -1.841], [0.0, 8.433, -1.841], [0.0, 5.196, -1.841], [0.0, 3.239, -1.841], [1.594, 2.599, -0.92], [-1.594, 5.836, -0.92], [-1.594, 2.599, -0.92], [1.594, 5.836, -0.92], [-1.594, 5.196, 0.92], [-1.594, 3.239, 0.92], [1.594, 5.196, 0.92], [1.594, 3.239, 0.92], [0.0, 7.792, 1.841], [0.0, 5.836, 1.841], [0.0, 2.599, 1.841], [0.0, 0.642, 1.841], [0.0, 5.196, 3.682], [0.0, 3.239, 3.682], [0.0, 0.002, 3.682], [0.0, 8.433, 3.682], [-1.594, 2.597, 4.586], [1.594, 5.834, 4.611], [1.595, 2.605, 4.594], [-1.595, 5.842, 4.605], [-1.593, 5.193, 6.428], [1.595, 5.196, 6.443], [-1.593, 3.239, 6.421], [1.595, 3.242, 6.444], [0.006, 0.648, 7.374], [0.006, 7.802, 7.346], [-0.005, 5.841, 7.376], [-0.004, 2.608, 7.346], [0.049, 10.356, 9.176], [-0.044, 5.159, 9.178], [0.048, 8.44, 9.177], [-0.046, 3.244, 9.177], [1.595, 7.744, 10.022], [-1.593, 7.803, 10.123], [1.595, 5.778, 10.243], [-1.594, 5.751, 10.326], [0.016, 0.401, 11.81], [-0.018, 5.639, 11.81], [-1.571, 2.99, 12.928], [1.563, 3.188, 13.104], [-1.614, 5.668, 14.664], [1.524, 5.75, 14.782], [-0.122, 3.118, 15.641], [-0.081, 8.378, 15.697], [-0.293, 0.685, 17.744], [1.24, 3.317, 18.269], [-1.87, 3.272, 18.304], [-0.321, 5.879, 17.581], [-1.813, 5.046, 20.74], [-0.245, 7.601, 20.749], [-0.222, 2.388, 20.83], [1.36, 5.066, 20.687]]}, "structure_relaxed_in_r2scan": {"lattice_angstrom": [[3.188, 5.194, 0.0], [-3.188, 5.194, 0.0], [1.573, -0.796, 38.779]], "species": ["In", "Mg", "In", "Mg", "In", "In", "Mg", "Mg", "N", "N", "Ga", "Ga", "N", "N", "Ga", "Ga", "N", "N", "Ga", "Ga", "N", "N", "Ga", "Ga", "Ga", "N", "Ga", "N", "Ga", "N", "Ga", "N", "Ga", "N", "Ga", "N", "Ga", "N", "Ga", "N", "Ga", "N", "Ga", "N", "Ga", "N", "Ga", "N", "Ga", "N", "Ga", "N", "Ga", "N", "Ga", "N", "Ga", "Ga", "N", "N", "N", "Ga", "N", "Ga", "Ga", "Ga", "N", "N", "Ga", "Mg", "N", "N", "Mg", "Mg", "In", "In", "In", "Mg", "Mg", "In", "In", "In", "Mg", "Mg", "In", "In", "Mg", "Mg"], "cartesian_positions_angstrom": [[-1.666, 4.777, -15.334], [1.511, 4.788, -15.288], [-0.108, 7.432, -15.071], [-0.068, 2.226, -15.076], [0.026, 0.389, -12.701], [0.051, 5.556, -12.649], [1.606, 2.954, -12.146], [-1.58, 2.953, -12.117], [1.591, 3.23, -10.105], [-1.596, 3.229, -10.092], [1.587, 5.151, -10.066], [-1.609, 5.146, -10.057], [-0.011, 5.838, -9.19], [-0.009, 0.646, -9.188], [-0.006, 7.796, -9.21], [-0.0, 2.604, -9.208], [-0.004, 8.425, -7.353], [-0.002, 3.231, -7.351], [-0.005, 5.181, -7.334], [-0.005, 10.375, -7.333], [1.589, 5.832, -6.436], [-1.598, 5.832, -6.436], [1.591, 7.79, -6.438], [-1.597, 7.789, -6.436], [1.594, 5.192, -4.591], [1.594, 3.237, -4.599], [-1.595, 5.191, -4.591], [-1.594, 3.237, -4.6], [0.0, 2.599, -3.682], [0.0, 0.642, -3.682], [0.0, 7.792, -3.682], [0.0, 5.836, -3.682], [0.0, 0.002, -1.841], [0.0, 8.433, -1.841], [0.0, 5.196, -1.841], [0.0, 3.239, -1.841], [1.594, 2.599, -0.92], [-1.594, 5.836, -0.92], [-1.594, 2.599, -0.92], [1.594, 5.836, -0.92], [-1.594, 5.196, 0.92], [-1.594, 3.239, 0.92], [1.594, 5.196, 0.92], [1.594, 3.239, 0.92], [0.0, 7.792, 1.841], [0.0, 5.836, 1.841], [0.0, 2.599, 1.841], [0.0, 0.642, 1.841], [0.0, 5.196, 3.682], [0.0, 3.239, 3.682], [0.0, 0.002, 3.682], [0.0, 8.433, 3.682], [-1.594, 2.597, 4.589], [1.594, 5.835, 4.605], [1.594, 2.604, 4.599], [-1.594, 5.842, 4.598], [-1.594, 5.195, 6.427], [1.595, 5.198, 6.443], [-1.594, 3.243, 6.414], [1.595, 3.246, 6.44], [0.006, 0.653, 7.362], [0.009, 7.805, 7.351], [-0.005, 5.847, 7.362], [-0.008, 2.611, 7.35], [0.046, 10.364, 9.172], [-0.043, 5.17, 9.171], [0.054, 8.449, 9.167], [-0.053, 3.255, 9.167], [1.595, 7.769, 10.058], [-1.594, 7.826, 10.113], [1.596, 5.786, 10.223], [-1.592, 5.771, 10.311], [0.007, 0.429, 11.8], [-0.013, 5.647, 11.794], [-1.621, 3.005, 12.886], [1.537, 3.201, 13.08], [-1.644, 5.681, 14.65], [1.523, 5.756, 14.749], [-0.151, 3.149, 15.626], [-0.106, 8.327, 15.675], [-0.254, 0.704, 17.676], [1.256, 3.309, 18.275], [-1.869, 3.32, 18.333], [-0.284, 5.88, 17.59], [-1.821, 4.972, 20.958], [-0.217, 7.52, 20.789], [-0.204, 2.324, 20.912], [1.375, 4.984, 20.806]]}}], "notes_on_the_results": {"notes": ["the search could add or remove atoms at the chemical potentials given, as if from a reservoir, and the interface energy includes what that gained; had the two crystals been their only source, with pure elements left over, the same cells would give 0.77 J/m², or less if those elements reacted in turn"]}, "run_times": ["structure search with the learned potential PET-MAD, 2 runs (88 atoms): 482 to 684 s each on 16 vCPUs (AMD EPYC, Intel Xeon).", "r²SCAN relaxation in our DFT code, 2 runs (88 atoms): 117 to 131 s each on 16 vCPUs (AMD EPYC).", "r²SCAN single point in our DFT code (88 atoms): 230 s on 16 vCPUs (AMD EPYC).", "r²SCAN single point in our DFT code (88 atoms): 84 s on 16 vCPUs (AMD EPYC)."]}